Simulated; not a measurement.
{"formula": "Tl2InBr3", "space_group": "R-3c", "property": "electric field gradients and quadrupole couplings", "method": {"name": "r²SCAN+rVV10", "program": "dft", "known_error": "In our tests on 74 crystals, 83 quadrupole couplings of various elements lay typically 10% from the measured ones, and within 25% four times in five, though small ones can be far off."}, "notes": ["The gradients are for atoms at rest. Vzz is the tensor's principal value of largest size. A coupling is the size of eQVzz/h, for the isotope's tabulated quadrupole moment Q (Stone, IAEA, INDC(NDS)-0833, 2021).", "Spin–orbit coupling is left out, which can move the gradients at and beside Tl and In. In our tests it moved some heavy elements' by next to nothing, and Bi's in Bi₂Se₃ by over half.", "We haven't compared a gradient at Tl with measurement, so the known error doesn't cover it.", "The remaining notes are on the crystal's structure and ground state.", "Without spin–orbit coupling, the gap in r²SCAN+rVV10 of a halide of Tl or Pb is typically about 10% too narrow.", "With spin–orbit coupling a gap in r²SCAN+rVV10 is usually too narrow, so it needn't be nearer the real one than the gap without."], "structure": {"cell": {"a": 7.712, "c": 24.691}, "sites": [["Tl", "12c", 0, 0, 0.1675], ["In", "6b", 0, 0, 0], ["Br", "18e", 0.3383, 0, 0.25]], "relaxed_in": "r²SCAN+rVV10", "starting_structure": "a calculated one from the Alexandria database"}, "values": {"sites": {"Tl": {"Vzz_1e21_V_per_m2": -2.8, "asymmetry": 0.0}, "In": {"Vzz_1e21_V_per_m2": -1.1, "asymmetry": 0.0, "isotope": "115In", "quadrupole_coupling_size_MHz": 20.5, "highest_NQR_line_MHz": 3.42}, "Br": {"Vzz_1e21_V_per_m2": 3.83, "asymmetry": 0.21, "Vzz_axis": "at 45° to its shortest bond (to In)", "isotope": "79Br", "quadrupole_coupling_size_MHz": 28.6, "highest_NQR_line_MHz": 14.4}}}, "ground_state": {"method": "r²SCAN+rVV10", "program": "dft", "energy_above_hull_meV_per_atom": 56, "magnetic_order": "none"}, "notes_on_the_results": {"notes": ["By Löwdin's projections, Br's p orbital along the axis of Vzz holds 1.75 electrons, and the two across it 1.80 each on average. These counts move charge from anions to cations, so they compare only between sites with like neighbours, and to about 0.03 electron. In our tests an imbalance of under 0.2 electron followed the gradient poorly."]}, "run_times": {"this_property": ["r²SCAN+rVV10 single point with electric field gradients (12 atoms, 108 k-points): 18 s on 4 vCPUs (Intel Xeon).", "r²SCAN+rVV10 single point (12 atoms, 108 k-points): 32 s on 4 vCPUs (Intel Xeon).", "Together these used 3.3 vCPU-minutes."]}}